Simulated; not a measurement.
{"formula": "Zr3TaTe8", "space_group": "R-3m", "property": "one free layer's structure and bands, and the energy to peel it off the crystal", "method": {"name": "r²SCAN+rVV10", "program": "dft", "known_error": "In our tests its exfoliation energies lay within the wide scatter of measurements for three crystals and 35% under the one measurement for a fourth, and of gapless layers only graphene has been compared, whose work function it put 0.3 eV too low."}, "notes": ["The layer's values leave out spin–orbit coupling.", "The shortest contact between the crystal's layers is Te–Te.", "The layer was relaxed with about 14 Å of vacuum between its images, keeping its symmetry, and wasn't tested for distortions or unstable vibrations. Its cell is converged to about 0.3% by its stress, with any steps made between relaxations in fixed cells.", "The space group and the ground state are the bulk crystal's, as are the sizes of the errors in the later notes, though their warnings about the method hold for the layer too."], "caution": "Some of these results are doubtful; see the notes after them.", "structure": {"free_layer": {"layer_group_in_its_standard_setting": "p-3m1", "cell": {"a": 7.816, "b": 7.816, "gamma": 120.0}, "columns": ["element", "x", "y", "height_Å"], "atoms": [["Zr", 0.0, 0.5, 0.0], ["Zr", 0.5, 0.0, 0.0], ["Zr", 0.5, 0.5, 0.0], ["Ta", 0.0, 0.0, 0.0], ["Te", 0.3333, 0.6667, -1.814], ["Te", 0.3243, 0.1621, -1.773], ["Te", 0.8378, 0.1621, -1.773], ["Te", 0.8378, 0.6757, -1.773], ["Te", 0.1622, 0.3243, 1.773], ["Te", 0.1622, 0.8378, 1.773], ["Te", 0.6757, 0.8378, 1.773], ["Te", 0.6667, 0.3333, 1.814]], "relaxed_in": "r²SCAN+rVV10"}, "bulk_crystal": {"cell": {"a": 7.801, "c": 20.985}, "sites": [["Zr", "9d", 0.5, 0, 0.5], ["Ta", "3b", 0, 0, 0.5], ["Te", "6c", 0, 0, 0.2532], ["Te", "18h", 0.1621, 0.8379, 0.5848]], "relaxed_in": "r²SCAN+rVV10", "starting_structure": "a calculated one from the Alexandria database"}}, "values": {"exfoliation_energy_meV_per_Å2": 19.5, "exfoliation_energy_meV_per_atom": 86, "exfoliation_energy_from_a_better_stacking_meV_per_Å2": 22.8, "layer_band_gap_eV": 0.0, "layer_states_at_fermi_level_per_eV_per_atom": 0.46, "layer_work_function_eV": 4.82, "layer_magnetic_order": "none", "layer_thickness_between_outermost_nuclei_Å": 3.63, "layer_strain_when_freed_percent": {"least": 0.1, "greatest": 0.2}, "layer_spacing_in_the_crystal_Å": 7.0, "shortest_contact_between_layers_Å": 4.04}, "ground_state": {"method": "r²SCAN+rVV10", "program": "dft", "energy_above_hull_meV_per_atom": 38, "magnetic_order": "none"}, "notes_on_the_results": {"notes": ["By an estimate from runs of rigid layers, the crystal would gain 3.3 meV/Å² by sliding its layers to another stacking.", "The remaining notes are on the crystal's structure and ground state.", "The crystal's relaxation began in space group C2/m with 12 atoms in the primitive cell, and ended within 0.03 Å of the higher symmetry of space group R-3m."]}, "run_times": {"this_property": ["r²SCAN+rVV10 single point, 11 runs (12 atoms): from 10 s (49 k-points, cell with vacuum) to 37 s (490 k-points) on 16 vCPUs (AMD EPYC), summing to 5.0 min.", "r²SCAN+rVV10 single point (12 atoms, 49 k-points, cell with vacuum): 16 s on 4 vCPUs (AMD EPYC).", "r²SCAN+rVV10 relaxation in a fixed cell, 3 runs (12 atoms, 49 k-points, cell with vacuum): from 11 s (4 steps) to 13 s (6 steps) on 16 vCPUs (AMD EPYC), summing to 36 s.", "r²SCAN+rVV10 single point with band energies (12 atoms, 49 k-points, bands at 51 k-points, cell with vacuum): 24 s on 16 vCPUs (AMD EPYC).", "Together these used 97 vCPU-minutes."]}}